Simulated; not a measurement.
{"series": "In adatoms at steps of Os", "what_changes": "the step", "about": "These values are gathered from the members' own records, and the series may have further members that aren't given here. A pair of members is compared in the methods that have both. The methods disagree on it if two put it in opposite orders, each by more than any stated margin, and it's otherwise too close to tell if one is within that margin. Signs are counted likewise. A percentage is null where the mean size is within the margin. Agreement between methods doesn't show that they're right.", "quantities": [{"quantity": "barrier for hopping along the step's foot, in eV", "methods_and_checks": ["Plane-wave PAW in the DFT code. Sites and paths were searched on a learned potential that was corrected to each member's first method, and were converged in every semilocal one, while any hybrid's values are single points. The steps lie only four to six rows apart, and wider terraces weren't tried. That, the slab's thinness and its k-mesh can each move a small value by a large part of itself. A barrier for hopping is the highest saddle on the lowest route that was found from the adatom's lowest site to a copy of it, less that site's energy. Against 5 measured barriers along steps, r²SCAN+rVV10's median error is 35% (0.27 eV), and against 10 measured Ehrlich–Schwoebel barriers it is 0.15 eV (120% of their mean size), with 0.68 eV the worst. PBEsol's are 39% and 136%, and RPBE's 30% and 98%. Always guessing the median measured value would err by 18% and 0.05 eV (44%), so both miss our marks. It was noticed afterwards that one measured descent probably counts from a trap at the step's brink. Counted so, r²SCAN+rVV10's median error falls to 0.10 eV (85%), which still misses. Real steps have kinks, at which descent can be easier."], "members": [{"member": "a B step (with a triangular microfacet) of Os(0001)", "r²SCAN+rVV10": 0.218, "PBEsol": 0.244, "RPBE": 0.146}, {"member": "an A step (with a square microfacet) of Os(0001)", "r²SCAN+rVV10": 0.495, "PBEsol": 0.481, "RPBE": 0.388}], "agreement": {"margin": 0.02, "all methods": {"on_each_member's_sign": {"agree": 2, "disagree": 0}, "on_each_pair's_order": {"agree": 1, "disagree": 0}}, "PBEsol against r²SCAN+rVV10": {"on_each_member's_sign": {"agree": 2, "disagree": 0}, "on_each_pair's_order": {"agree": 1, "disagree": 0}, "mean_difference": 0.006, "mean_absolute_difference_as_percent_of_the_mean_size": 5.6, "mean_absolute_difference_in_changes_between_members_as_percent_of_their_mean_size": 14.4}, "RPBE against r²SCAN+rVV10": {"on_each_member's_sign": {"agree": 2, "disagree": 0}, "on_each_pair's_order": {"agree": 1, "disagree": 0}, "mean_difference": -0.0895, "mean_absolute_difference_as_percent_of_the_mean_size": 25.1, "mean_absolute_difference_in_changes_between_members_as_percent_of_their_mean_size": 12.6}}}, {"quantity": "Ehrlich–Schwoebel barrier, by a hop, in eV", "methods_and_checks": ["Plane-wave PAW in the DFT code. Sites and paths were searched on a learned potential that was corrected to each member's first method, and were converged in every semilocal one, while any hybrid's values are single points. The steps lie only four to six rows apart, and wider terraces weren't tried. That, the slab's thinness and its k-mesh can each move a small value by a large part of itself. An Ehrlich–Schwoebel barrier is the descent's saddle less that of the terrace's hop. Against 5 measured barriers along steps, r²SCAN+rVV10's median error is 35% (0.27 eV), and against 10 measured Ehrlich–Schwoebel barriers it is 0.15 eV (120% of their mean size), with 0.68 eV the worst. PBEsol's are 39% and 136%, and RPBE's 30% and 98%. Always guessing the median measured value would err by 18% and 0.05 eV (44%), so both miss our marks. It was noticed afterwards that one measured descent probably counts from a trap at the step's brink. Counted so, r²SCAN+rVV10's median error falls to 0.10 eV (85%), which still misses. Real steps have kinks, at which descent can be easier."], "members": [{"member": "a B step (with a triangular microfacet) of Os(0001)", "r²SCAN+rVV10": 0.232, "PBEsol": 0.209, "RPBE": 0.173}, {"member": "an A step (with a square microfacet) of Os(0001)", "r²SCAN+rVV10": 0.086, "PBEsol": 0.063, "RPBE": 0.113}], "agreement": {"margin": 0.02, "all methods": {"on_each_member's_sign": {"agree": 2, "disagree": 0}, "on_each_pair's_order": {"agree": 1, "disagree": 0}}, "PBEsol against r²SCAN+rVV10": {"on_each_member's_sign": {"agree": 2, "disagree": 0}, "on_each_pair's_order": {"agree": 1, "disagree": 0}, "mean_difference": -0.023, "mean_absolute_difference_as_percent_of_the_mean_size": 14.5, "mean_absolute_difference_in_changes_between_members_as_percent_of_their_mean_size": 0.0}, "RPBE against r²SCAN+rVV10": {"on_each_member's_sign": {"agree": 2, "disagree": 0}, "on_each_pair's_order": {"agree": 1, "disagree": 0}, "mean_difference": -0.016, "mean_absolute_difference_as_percent_of_the_mean_size": 27.0, "mean_absolute_difference_in_changes_between_members_as_percent_of_their_mean_size": 58.9}}}, {"quantity": "energy at the step's foot, from the terrace, in eV", "methods_and_checks": ["Plane-wave PAW in the DFT code. Sites and paths were searched on a learned potential that was corrected to each member's first method, and were converged in every semilocal one, while any hybrid's values are single points. The steps lie only four to six rows apart, and wider terraces weren't tried. That, the slab's thinness and its k-mesh can each move a small value by a large part of itself. It is negative where the step's foot binds the adatom more strongly than the terrace does. It wasn't checked against measurements."], "members": [{"member": "a B step (with a triangular microfacet) of Os(0001)", "r²SCAN+rVV10": -0.644, "PBEsol": -0.672, "RPBE": -0.429}, {"member": "an A step (with a square microfacet) of Os(0001)", "r²SCAN+rVV10": -1.177, "PBEsol": -1.126, "RPBE": -0.874}], "agreement": {"margin": 0.02, "all methods": {"on_each_member's_sign": {"agree": 2, "disagree": 0}, "on_each_pair's_order": {"agree": 1, "disagree": 0}}, "PBEsol against r²SCAN+rVV10": {"on_each_member's_sign": {"agree": 2, "disagree": 0}, "on_each_pair's_order": {"agree": 1, "disagree": 0}, "mean_difference": 0.0115, "mean_absolute_difference_as_percent_of_the_mean_size": 4.3, "mean_absolute_difference_in_changes_between_members_as_percent_of_their_mean_size": 14.8}, "RPBE against r²SCAN+rVV10": {"on_each_member's_sign": {"agree": 2, "disagree": 0}, "on_each_pair's_order": {"agree": 1, "disagree": 0}, "mean_difference": 0.259, "mean_absolute_difference_as_percent_of_the_mean_size": 28.4, "mean_absolute_difference_in_changes_between_members_as_percent_of_their_mean_size": 16.5}}}, {"quantity": "adsorption energy at the step's foot, in eV", "methods_and_checks": ["Plane-wave PAW in the DFT code. Sites and paths were searched on a learned potential that was corrected to each member's first method, and were converged in every semilocal one, while any hybrid's values are single points. The steps lie only four to six rows apart, and wider terraces weren't tried. That, the slab's thinness and its k-mesh can each move a small value by a large part of itself. An adsorption energy is from the clean slab and the free atom, and is negative where the atom binds. Against 26 measured adsorption energies of metal atoms, nearly all on metals, r²SCAN+rVV10's median error is 26% (0.53 eV; always guessing the measured median gives 15%), and it binds too strongly in 21. That misses our mark of 10%."], "members": [{"member": "a B step (with a triangular microfacet) of Os(0001)", "r²SCAN+rVV10": -4.087, "PBEsol": -4.088, "RPBE": -3.076}, {"member": "an A step (with a square microfacet) of Os(0001)", "r²SCAN+rVV10": -4.617, "PBEsol": -4.541, "RPBE": -3.52}], "agreement": {"margin": 0.02, "all methods": {"on_each_member's_sign": {"agree": 2, "disagree": 0}, "on_each_pair's_order": {"agree": 1, "disagree": 0}}, "PBEsol against r²SCAN+rVV10": {"on_each_member's_sign": {"agree": 2, "disagree": 0}, "on_each_pair's_order": {"agree": 1, "disagree": 0}, "mean_difference": 0.0375, "mean_absolute_difference_as_percent_of_the_mean_size": 0.9, "mean_absolute_difference_in_changes_between_members_as_percent_of_their_mean_size": 14.5}, "RPBE against r²SCAN+rVV10": {"on_each_member's_sign": {"agree": 2, "disagree": 0}, "on_each_pair's_order": {"agree": 1, "disagree": 0}, "mean_difference": 1.05, "mean_absolute_difference_as_percent_of_the_mean_size": 24.2, "mean_absolute_difference_in_changes_between_members_as_percent_of_their_mean_size": 16.2}}}]}